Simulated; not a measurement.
{"formula": "I", "space_group": "Cmce", "property": "an insulator's quasiparticle gap, as photoemission measures it", "method": {"name": "G₀W₀, starting from the crystal as relaxed in r²SCAN+rVV10", "program": "dft", "settings": {"start": "PBE"}, "as_run": ["G₀W₀ from PBE, by the DFT code, on the structure that r²SCAN+rVV10 relaxed in the DFT code, with the screening's full dependence on frequency and without spin–orbit coupling or phonons."], "by_quantity": ["band gap, least direct gap: G₀W₀ from PBE"], "in_general": "One step of many-body perturbation theory corrects a starting functional's band edges for screened exchange and correlation. Excitons, phonons and spin–orbit coupling, which usually lower absorption edges, are left out. Started from r²SCAN it averaged 0.1 eV above 24 simple solids' measured gaps, and started from HSE06 0.3, scattering by 0.2. From r²SCAN, shallow filled d levels left gaps too narrow, by 1.4 eV in CuCl and 0.5 in ZnO, probably partly because our basis is incomplete. The DFT code calculates the quasiparticle levels. Our own scripts extrapolate them in plane waves and k-points, interpolate the corrections onto the crystal's denser bands, and for heavy atoms may estimate spin–orbit coupling from its effect in r²SCAN.", "caveats": ["One step of GW depends on its start. From PBE it usually leaves gaps too narrow, most with shallow filled d levels, or where it more than doubles PBE's gap."]}, "notes": ["G₀W₀ from PBE, by the DFT code, on the structure that r²SCAN+rVV10 relaxed in the DFT code, with the screening's full dependence on frequency and without spin–orbit coupling or phonons."], "caution": "Some of these results are doubtful; see the notes after them.", "values": {"band_gap_by_G₀W₀_from_PBE_in_eV": 1.77, "least_direct_gap_by_G₀W₀_from_PBE_in_eV": 2.01, "excess_of_the_least_direct_gap_over_the_band_gap_by_G₀W₀_from_PBE_in_eV": 0.23}, "structure": {"cell": {"a": 7.337, "b": 4.545, "c": 9.757}, "sites": [["I", "8f", 0, 0.1622, 0.1207]], "relaxed_in": "r²SCAN+rVV10", "starting_structure": "a measured one from the Crystallography Open Database"}, "notes_on_the_results": {"notes": ["Band gap by G₀W₀: 1.77 eV, indirect, from a point near k = (0.37, 0.46, 0.44) to a point near k = (1, 0.11, 0). The least direct gap is 2.01 eV, at a point near k = (0, 0.11, 0). In r²SCAN+rVV10 the valence-band top lies elsewhere, at Γ. G₀W₀ puts the band there 0.14 eV below its own top. Here k is in the reciprocal axes of the conventional cell.", "In PBE, G₀W₀'s two edge states lie 0.98 eV apart. With bare exact exchange in place of PBE's exchange and correlation they would lie 5.6 eV apart, so screening takes back 3.8 eV. The quasiparticles' weights Z are 0.72 at the top and 0.72 at the bottom.", "Convergence: 108 k-points, with the screening and the empty bands cut off at 100 eV, give an unconverged 1.73 eV. Extrapolating the mesh, from 72 and 108 points, changes that by +0.05 eV. Extrapolating the basis, by runs with harder PAW files and cutoffs of up to 260 eV on a coarser mesh, and by a remainder that is fitted to higher cutoffs in small cells, changes it by −0.01 eV. An edge lies between the mesh's points, where the correction is interpolated. The numerical error is about ±0.12 eV, mostly from interpolating between the mesh's k-points.", "Spin–orbit coupling narrows r²SCAN's gap by 0.21 eV."], "on_the_method": {"caveats": ["An edge lies between the mesh's points, where the correction is interpolated. The numerical error is about ±0.12 eV, mostly from interpolating between the mesh's k-points."], "uncertainty_of_the_calculation": {"band gap": "0.12 eV"}}}, "run_times": {"this_calculation": ["G₀W₀@PBE quasiparticle energies with their ground state, 2 runs (4 atoms, 403 bands, 100 eV screening cutoff): 3.9 min (72 k-points) and 3.9 min (108 k-points) on 16 vCPUs (AMD EPYC).", "G₀W₀@PBE quasiparticle energies with their ground state, 4 runs (4 atoms, 4 k-points): from 13 s (403 bands, 100 eV screening cutoff) to 3.7 min (1,583 bands, 260 eV screening cutoff) on 4 vCPUs (AMD EPYC), summing to 5.4 min.", "r²SCAN+rVV10 single point with band energies (4 atoms, 60 k-points, bands at 33 k-points): 7 s on 4 vCPUs (AMD EPYC).", "r²SCAN single point, 2 runs (4 atoms): 3 s (60 k-points) and 11 s (252 k-points) on 4 vCPUs.", "r²SCAN single point with band energies, 7 runs (4 atoms, 60 k-points): from 4 s (bands at 14 k-points) to 10 s (bands at 77 k-points) on 4 vCPUs (Intel Xeon), summing to 42 s.", "r²SCAN+SOC single point with band energies (4 atoms, 60 k-points, with a search for the band edges over many further k-points): 91 s on 16 vCPUs (AMD EPYC).", "Together these used 2.9 vCPU-hours."]}}